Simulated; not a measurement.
{"formula": "Cu2CdSn3S8", "space_group": "R-3m", "property": "Mössbauer parameters", "of": {"nucleus": "119Sn"}, "method": {"name": "r²SCAN", "program": "dft", "known_error": "In our tests its isomer shifts missed 27 measured ones by 0.12 mm/s on average, and its splittings were typically a quarter off, and too large for tin(II)."}, "notes": ["The parameters are for atoms at rest. Velocities are for the γ ray of 23.87 keV. The splitting has the sign of eQVzz, for the excited level's tabulated quadrupole moment Q of −132 mb (Stone, IAEA, INDC(NDS)-0833, 2021).", "The isomer shift is against CaSnO₃ or SnO₂, from the density at the nucleus by a straight line that is fitted to the measured shifts of 27 sites. How well it ranks similar crystals hasn't been tested.", "Spin–orbit coupling is left out, which can move the gradients at and beside Sn. In our tests it moved some heavy elements' by next to nothing, and Bi's in Bi₂Se₃ by over half.", "Where the asymmetry is near 1, the signs and Vzz's axis say little.", "The remaining notes are on the crystal's structure and ground state.", "r²SCAN puts Cu's and Ag's filled d levels too high, so such a compound's gap is typically 0.6 to 1.1 eV too narrow, and can close."], "structure": {"cell": {"a": 7.419, "c": 19.313}, "sites": [["Cu", "6c", 0, 0, 0.422], ["Cd", "3a", 0, 0, 0], ["Sn", "9d", 0.5, 0, 0.5], ["S", "6c", 0, 0, 0.2425], ["S", "18h", 0.1611, 0.8389, 0.0898]], "relaxed_in": "r²SCAN", "starting_structure": "a calculated one from the Alexandria database"}, "values": {"sites": {"Sn": {"isomer_shift_mm_per_s": 1.26, "quadrupole_splitting_mm_per_s": -0.14, "Vzz_1e21_V_per_m2": 1.52, "asymmetry": 0.83, "Vzz_axis": "at 76° to its shortest bond (to S)"}}}, "ground_state": {"method": "r²SCAN", "program": "dft", "energy_above_hull_meV_per_atom": 0, "magnetic_order": "none"}, "notes_on_the_results": {"notes": ["By Löwdin's projections, Sn's valence shell holds 1.21 s and 1.98 p electrons, of which the p orbital along the axis of Vzz holds 0.65 electrons, and the two across it 0.66 each on average. These counts move charge from anions to cations, so they compare only between sites with like neighbours, and to about 0.03 electron. In our tests an imbalance of under 0.2 electron followed the gradient poorly. In a few test crystals an s electron was worth about +3.6 mm/s of shift, and a p electron −0.4."]}, "run_times": {"this_property": ["r²SCAN single point with electric field gradients (14 atoms, 5×5×5 k-mesh): 15 s on 4 vCPUs (Intel Xeon).", "r²SCAN single point (14 atoms, 5×5×5 k-mesh): 27 s on 4 vCPUs (Intel Xeon).", "Together these used 2.8 vCPU-minutes."]}}